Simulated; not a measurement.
{"formula": "Ta4Co2C", "space_group": "Fd-3m", "property": "Bader charges", "method": {"name": "r²SCAN, with Bader's analysis of the density", "program": "our DFT code", "known_error": "In our tests on over 100 crystals, our DFT code's and VASP's mean charges of an element differed by 0.01 e in the median, and by about 0.3 e at most, in perchlorates, where our DFT code's match a calculation with all the electrons."}, "notes": ["Sites are numbered by element in the order of the structure's list, and are given only where an element's atoms differ by 0.05 e or more.", "A Bader charge is not an oxidation state: in a salt it's usually smaller, and in an alloy it also counts how the atoms share the space.", "Our own script averages the atoms' charges, and gives any maximum of the density on a bond between two like atoms of a non-metal or metalloid to those atoms.", "Electrons between the atoms, as in an electride, count as an atom's unless the density has a maximum there.", "The values leave out spin–orbit coupling.", "The remaining notes are on the crystal's structure and ground state.", "r²SCAN puts the magnetic metals Cr, Fe and Co too low in energy beside many of their compounds, so one that has been made can seem unstable, most of all where that element is among its competing phases.", "r²SCAN can give a metal moments that are too large, or that the real one lacks, and can choose the wrong order."], "values": {"mean_charges_e": {"Ta": 1.0, "Co": -0.94, "C": -2.1}, "charges_of_unlike_sites_e": {"Ta1": 0.61, "Ta2": 1.13}, "mean_basin_volumes_Å3": {"Ta": 14.6, "Co": 14.4, "C": 11.1}}, "structure": {"origin_choice": 2, "cell": {"a": 11.626}, "sites": [["Ta", "16c", 0, 0, 0], ["Ta", "48f", 0.4389, 0.125, 0.125], ["Co", "32e", 0.2074, 0.2074, 0.2074], ["C", "16d", 0.5, 0.5, 0.5]], "relaxed_in": "r²SCAN", "starting_structure": "a calculated one from the Materials Project"}, "ground_state": {"method": "r²SCAN", "program": "our DFT code", "energy_above_hull_meV_per_atom": 22, "magnetic_order": "ferromagnetic"}, "run_times": {"this_property": ["Our DFT code, r²SCAN single point with Bader charges (28 atoms, 6×6×6 k-mesh, spin-polarised): 1.8 min on 16 vCPUs (AMD EPYC)."]}}